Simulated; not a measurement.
{"formula": "C8H9N3", "space_group": "P2_1/c", "property": "refractive index and optical absorption", "method": {"name": "r²SCAN+rVV10 by independent particles, moved to HSE06's gap, without excitons, local fields, phonons or spin–orbit coupling", "program": "dft", "known_error": "In our tests on three crystals of molecules or rare-gas atoms the refractive index was 6 to 9% too high, partly because their relaxed cells are denser than the measured ones."}, "notes": ["Local fields, which are strong in a molecule or a molecular ion, would lower the index most along its bonds, and can halve the birefringence.", "The onsets rest on HSE06's gap, which is too narrow in such crystals, and leave out excitons, which lower a real edge and so take back much of that error, or reverse it. In our two tests, that gap lay 0.3 and 0.4 eV above the measured edge of absorption.", "Coordinates of k are in the reciprocal axes of the conventional cell.", "The remaining notes are on the crystal's structure and ground state.", "In a crystal of molecules, the gap in r²SCAN+rVV10 was typically 35 to 45% narrower than by G₀W₀ in our tests."], "structure": {"cell": {"a": 5.614, "b": 8.12, "c": 15.828, "beta": 103.38}, "sites": [["C", "4e", 0.0185, 0.1655, 0.4309], ["C", "4e", 0.1015, 0.5074, 0.8209], ["C", "4e", 0.1324, 0.5268, 0.233], ["C", "4e", 0.1745, 0.6582, 0.5038], ["C", "4e", 0.1796, 0.0605, 0.4027], ["C", "4e", 0.2142, 0.7038, 0.1216], ["C", "4e", 0.2437, 0.2401, 0.0799], ["C", "4e", 0.2915, 0.6343, 0.2043], ["H", "4e", 0.0926, 0.1443, 0.8212], ["H", "4e", 0.2206, 0.5913, 0.7966], ["H", "4e", 0.2036, 0.5784, 0.4522], ["H", "4e", 0.1944, 0.1642, 0.1301], ["H", "4e", 0.2856, 0.1353, 0.6049], ["H", "4e", 0.3604, 0.0341, 0.4421], ["H", "4e", 0.374, 0.0663, 0.8422], ["H", "4e", 0.4036, 0.1873, 0.0618], ["H", "4e", 0.4713, 0.6621, 0.2444], ["N", "4e", 0.0375, 0.2436, 0.0058], ["N", "4e", 0.1939, 0.0441, 0.8148], ["N", "4e", 0.3309, 0.6845, 0.5789]], "relaxed_in": "r²SCAN+rVV10", "starting_structure": "a measured one from the Crystallography Open Database"}, "values": {"refractive_index_at_long_wavelengths": 1.82, "electronic_permittivity": 3.32, "refractive_index_at_589_nm": 1.89, "refractive_index_at_589_nm_by_polarisation": {"along b": 1.79, "at 10° from a": 1.85, "nearly perpendicular to the ab plane": 2.01}, "birefringence_at_long_wavelengths": 0.208, "birefringence_at_589_nm": 0.226, "abbe_number": 16, "onset_of_direct_absorption_at_1_per_μm_eV": 3.82, "onset_above_band_gap_eV": 0.01, "onset_of_direct_absorption_at_10_per_μm_eV": 3.85, "direct_absorption_at_589_nm_per_μm": 0, "efficiency_of_an_ideal_solar_cell_0.5_μm_thick_by_direct_absorption_percent": 0.2}, "ground_state": {"method": "r²SCAN+rVV10", "program": "dft", "energy_above_hull_meV_per_atom": 157, "magnetic_order": "none"}, "notes_on_the_results": {"notes": ["Every transition is moved up by 0.77 eV, which makes the least direct gap 3.82 eV, as in HSE06. That is also its band gap, to within 0.02 eV.", "The transition across r²SCAN+rVV10's least direct gap, at the zone-boundary point k = (0, 0.5, 0), is weak: its Kane energy 2|p|²/m is 0.58 eV, as a mean over polarisations. Several states lie at each end, and the Kane energy is summed over those at one end. The first transition at that point whose mean Kane energy is 1 eV or more lies 0.41 eV higher. But absorption is strong just above that gap, so the transition across the least direct gap doesn't describe the edge.", "Some polarisation reaches 1 per μm at 3.82 eV, and at 3.91 eV all of them do, a spread of 0.09 eV. The first polarisation lies at 8° from a and the last at 26° from c, 86° apart.", "Up to 11 eV, the mean ε₂, smoothed by 0.1 eV, has peaks of 3.1 at 4.1 eV, 6.4 at 5.3 eV, 3.0 at 6.4 eV and 1.6 at 8.6 eV.", "The remaining notes are on the crystal's structure and ground state.", "Its volume ends 8% smaller and its cell's b ends 8% shorter than in the measured structure from which it began. The calculation leaves out thermal and zero-point expansion."]}, "run_times": {"this_property": ["HSE06 single point with band energies (80 atoms, 18 k-points, bands at 7 k-points): 52 s on 32 vCPUs (Intel Xeon).", "r²SCAN+rVV10 single point with independent-particle optics (80 atoms, 30 k-points, 292 bands, k·p interpolation between the k-points): 86 s on 16 vCPUs (Intel Xeon).", "r²SCAN+rVV10 single point with independent-particle optics (80 atoms, 30 k-points, 1 k-point for the optics, 108 empty bands): 42 s on 16 vCPUs (Intel Xeon).", "Together these used 62 vCPU-minutes."]}}